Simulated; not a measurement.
{"formula": "BaCdPF", "space_group": "P4/nmm", "property": "Seebeck coefficient against doping and temperature", "of": {"carriers": "electrons"}, "method": {"name": "Boltzmann equation at a constant relaxation time, on HSE06's bands with spin–orbit coupling, as our own script fitted them to its levels and r²SCAN's", "program": "The DFT code and BoltzTraP2 26.3.1", "known_error": "In our only tests with gaps over 1 eV in r²SCAN, on three oxides and TiCoSb, whose gaps reach 2.2 eV, it fell short of all 14 measured coefficients, typically by a third. Our checks add no k-points between the lines that a note describes, so a value can occasionally be off by several times what they show, above all where many bands cross near an edge, as in a supercell."}, "notes": ["Each mass is that of one parabolic band with as many electrons and the same conductivity or Seebeck coefficient.", "The values without an axis are for grains of all orientations side by side.", "While one sign of carrier conducts, the coefficient depends on how the relaxation time changes with energy, and not on its length. The second set of values has scattering in proportion to the density of states, which in doped crystals missed measurements by more, nearly always falling short, and sometimes had the wrong sign.", "Doping only moves the Fermi level in the static crystal's bands, which is crude at 10²¹ per cm³. Phonon drag and polarons are left out, and whether the crystal can be so doped or so heated isn't calculated.", "The remaining notes are on the crystal's structure and ground state.", "The gap in r²SCAN is typically 20 to 30% too narrow, by our tests."], "caution": "Some of these results are doubtful; see the notes after them.", "structure": {"origin_choice": 2, "cell": {"a": 4.347, "c": 9.529}, "sites": [["Ba", "2c", 0.25, 0.25, 0.3419], ["Cd", "2a", 0.75, 0.25, 0], ["P", "2c", 0.25, 0.25, 0.831], ["F", "2b", 0.75, 0.25, 0.5]], "relaxed_in": "r²SCAN", "starting_structure": "a calculated one from the Materials Project"}, "values": {"net_doping_per_cm3": [1e+18, 1e+19, 1e+20, 1e+21], "seebeck_coefficient_microvolt_per_K": {"300 K": [-366, -181, -58, null], "600 K": [-463, -269, -106, null], "900 K": [-521, -325, -150, null]}, "seebeck_coefficient_with_scattering_by_density_of_states_microvolt_per_K": {"300 K": [-315, -134, -30, null], "600 K": [-404, -212, -63, null], "900 K": [-458, -263, -93, null]}, "seebeck_coefficient_by_axis_microvolt_per_K": {"a": {"300 K": [-367, -182, -60, null], "600 K": [-464, -271, -108, null], "900 K": [-523, -328, -152, null]}, "c": {"300 K": [-359, -172, -28, null], "600 K": [-437, -242, -66, null], "900 K": [-484, -287, -108, null]}}, "conductivity_over_relaxation_time_1e18_per_ohm_m_s": {"300 K": [0.096, 0.94, 8.0, null], "600 K": [0.088, 0.86, 7.6, null], "900 K": [0.08, 0.79, 7.2, null]}, "conductivity_over_relaxation_time_by_axis_1e18_per_ohm_m_s": {"a": {"300 K": [0.13, 1.3, 11, null], "600 K": [0.12, 1.2, 11, null], "900 K": [0.11, 1.1, 10, null]}, "c": {"300 K": [0.021, 0.2, 1.3, null], "600 K": [0.017, 0.16, 1.1, null], "900 K": [0.013, 0.13, 0.94, null]}}, "undoped_seebeck_coefficient_microvolt_per_K": {"900 K": -359}, "undoped_seebeck_coefficient_with_scattering_by_density_of_states_microvolt_per_K": {"900 K": -955}, "undoped_seebeck_coefficient_by_axis_microvolt_per_K": {"a": {"900 K": -330}, "c": {"900 K": -1079}}, "undoped_conductivity_over_relaxation_time_1e18_per_ohm_m_s": {"900 K": 8.9e-05}, "undoped_conductivity_over_relaxation_time_by_axis_1e18_per_ohm_m_s": {"a": {"900 K": 0.00013}, "c": {"900 K": 1e-05}}, "undoped_carriers_of_each_sign_per_cm3": {"900 K": 760000000000000.0}, "fermi_level_above_the_conduction_band_bottom_eV": {"300 K": [-0.04, 0.03, 0.18, null], "600 K": [-0.15, -0.02, 0.17, null], "900 K": [-0.28, -0.09, 0.14, null]}, "conductivity_mass_in_electron_masses": {"300 K": [0.29, 0.3, 0.35, null], "600 K": [0.32, 0.33, 0.37, null], "900 K": [0.35, 0.36, 0.39, null]}, "seebeck_mass_in_electron_masses": {"300 K": [0.37, 0.38, 0.43, null], "600 K": [0.39, 0.4, 0.42, null], "900 K": [0.41, 0.42, 0.44, null]}, "highest_power_factor_over_relaxation_time_1e10_W_per_m_K2_s": {"300 K": 3.3, "600 K": 9.6, "900 K": 23}, "doping_at_that_power_factor_per_cm3": {"300 K": 2e+19, "600 K": 6e+20, "900 K": 7e+20}, "seebeck_coefficient_at_that_power_factor_microvolt_per_K": {"300 K": -127, "600 K": -53, "900 K": -79}, "with_a_coefficient_of_at_least_100_microvolt_per_K": {"highest_power_factor_over_relaxation_time_1e10_W_per_m_K2_s": {"600 K": 9.1, "900 K": 16}, "doping_at_that_power_factor_per_cm3": {"600 K": 6e+19, "900 K": 1e+20}, "seebeck_coefficient_at_that_power_factor_microvolt_per_K": {"600 K": -139, "900 K": -133}}, "gap_of_these_bands_eV": 1.84}, "ground_state": {"method": "r²SCAN", "program": "dft", "energy_above_hull_meV_per_atom": 0, "magnetic_order": "none"}, "notes_on_the_results": {"notes": ["The bands are r²SCAN's, corrected by a fit to HSE06's own levels at 54 k-points. Near the edges the fit misses a point that is left out of it by about 2 meV, on average.", "The bands have a gap of 1.84 eV, against a gap of 1.44 eV in r²SCAN with spin–orbit coupling.", "Within 0.3 eV of their bottom, the conduction bands have minima at Γ (one valley).", "The sums count the calculated bands' states within 1.2 eV of the band edges, with BoltzTraP2's limit on the Fermi function's argument (fd._FD_XMAX) set to 60. For the second set, our script finds the mean squared velocity at each energy in bins of 0.005 meV, on up to eight randomly shifted k-meshes.", "BoltzTraP2 interpolated the bands from 240 k-points that symmetry leaves distinct, and misses further points near the edges by about 1 meV. The crystal's lattice planes lie up to 9.5 Å apart, so each k-point near a band edge was put on a line of 12 across the zone, at right angles to those planes. As a check, the sums were repeated with lines of half as many, and with a Fourier series that is smoother from one line to the next, each time with other random shifts. That changes the given tables of Seebeck coefficients and conductivities by 1% or less, with a coefficient's size taken as at least 86 μV/K and at most 500.", "The undoped values hang on the gap, and the coefficient above all on the assumption that electrons and holes have the same relaxation time. At 900 K they hold only for a perfect crystal, since a real one's defects can outnumber so few carriers. At 300 and 600 K so few carriers cross the gap that they aren't given.", "A null Seebeck coefficient at one doping is where the Fermi level would lie over 0.5 eV beyond the gap, which wasn't calculated.", "The highest power factor is sought among the dopings of 10¹⁷ to 10²¹ per cm³ that give the coefficient the carriers' own sign, and leave the Fermi level within 0.5 eV of the gap. At 600 and 900 K it is still rising at one of those limits. At 600 and 900 K its coefficient is under 100 μV/K in size, so the carriers' own conduction of heat would leave a poor thermoelectric."]}, "run_times": {"this_property": ["r²SCAN+SOC single point with band energies, 3 runs (8 atoms, 64 k-points): from 11 s (bands at 32 k-points) to 21 s (bands at 107 k-points) on 16 vCPUs (AMD EPYC), summing to 46 s.", "r²SCAN+SOC single point with band energies (8 atoms, 64 k-points, bands at 6 k-points): 14 s on 4 vCPUs (AMD EPYC).", "Gaussian-process model of a hybrid's correction to the bands, 3 runs: 1 s each on 4 vCPUs (Intel Xeon), summing to 3 s.", "HSE06+SOC single point with band energies, 2 runs (8 atoms, 18 k-points, light settings): 53 s (bands at 20 k-points) and 57 s (bands at 28 k-points) on 16 vCPUs (AMD EPYC).", "r²SCAN+SOC single point with band energies (8 atoms, 64 k-points, bands at 67 k-points): 25 s on 16 vCPUs (Intel Xeon).", "BoltzTraP2, band interpolation and Boltzmann transport, 3 runs (8 atoms, 8 bands): from 11 s (240 irreducible k-points) to 12 s (197 irreducible k-points) on 4 vCPUs (AMD EPYC), summing to 34 s.", "BoltzTraP2, band interpolation and search for valleys (8 atoms, 8 bands, 179 irreducible k-points): 3 s on 4 vCPUs (AMD EPYC).", "Together these used 52 vCPU-minutes."]}}